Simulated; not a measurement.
{"material": "amorphous Hf₄₄Nb₃₀Zr₁₆Ta₁₀ oxide", "family": "amorphous high-κ oxides", "design": {"base": "Hf", "second": "Ta", "second_percent": 10, "third": "Nb", "third_percent": 30, "fourth": "Zr", "fourth_percent": 16, "nitrogen": 0}, "nominal_atomic_percent": {"Hf": 13.75, "Nb": 9.38, "O": 68.75, "Ta": 3.12, "Zr": 5.0}, "method": "One cell of this glass, which learned potentials quenched from the melt and DFT then relaxed. One cell's values scatter about the glass's. Springs kept the hot anions from pairing. So fast a quench leaves more disorder than a real glass has, and the composition may really crystallise or unmix. VASP then calculated the cells in r²SCAN+rVV10 at one k-point, without spin. A cell counts as relaxed if no force is over 0.15 eV/Å. A learned potential proposes how the ions follow a strain or a field, and directions in which it slides are pinned. That can leave one cell's modulus a fifth too high. The moduli are Voigt's averages, an upper bound. Neighbours are counted within 1.32 times the cation's usual distance to its three nearest anions, and their means are over the cations. The mean bond length averages each kind of bond's median. The formation energy is from the elements' crystals and molecules, whose runs had their own cutoff and k-meshes, with no correction. The electrons' responses are plain r²SCAN's. The spectrum is of independent electrons on a finer mesh, with the empty bands raised by HSE06's shift. Tauc's line is fitted where α is 30,000 to 200,000 per cm, and no gap is given where it ends well below the cells' lowest transitions. The index is at 633 nm, from ε∞ in a finite field, with that spectrum's dispersion.", "check_against_measurements": {"summary": "Against measurements on dense films and bulk glasses of oxides and oxynitrides, this method's mean error, and its root-mean-square error in a change, were: density 1% low and 5% (45 cases); Young's modulus 18% low and 21% (29 cases); index 1% high and 3% (34 cases); dielectric constant κ 3% low and 37% (76 cases); Tauc gap 13% low and 23% (31 cases, and 1 with no value). Over amorphous materials of all sorts, they were 1% high and 2% for 50 bond lengths, and 1% high and 13% for 53 coordination numbers. No formation energy or thermal conductivity was compared.", "properties": {"density": {"bar": "met", "least_change_taken_as_resolved": "12%"}, "Young's modulus": {"bar": "missed, with an error in a change of 21% (23% among films), against a bar of 11% and 64% for predicting no change", "least_change_taken_as_resolved": "26%"}, "refractive index": {"bar": "missed, with an error in a change of 4.1% among films, against a bar of 3.5% and 19% for predicting no change", "least_change_taken_as_resolved": "7%"}, "dielectric constant κ": {"bar": "missed, with an error in a change of 37% (45% among films), against a bar of 15% and 90% for predicting no change", "least_change_taken_as_resolved": "57%"}, "Tauc gap": {"bar": "missed, with an error in a change of 23%, against a bar of 9% and 39% for predicting no change", "least_change_taken_as_resolved": "26%"}, "mean bond length": {"bar": "missed, with an error in a change of 2.7% among films, against a bar of 2% and 22% for predicting no change", "least_change_taken_as_resolved": "4%"}, "mean coordination number": {"bar": "missed, with an error in a change of 13% (15% among films), against a bar of 10% and 69% for predicting no change", "least_change_taken_as_resolved": "17%"}}}, "atoms_in_the_cell": {"Hf": 13, "Nb": 9, "O": 66, "Ta": 3, "Zr": 5}, "density_g_per_cm3": 7.15, "youngs_modulus_gpa": 139.16, "mean_coordination": 6.3, "mean_bond_length_angstrom": 2.069, "formation_energy_ev_per_atom": -3.352, "bulk_modulus_gpa": 112.468, "shear_modulus_gpa": 53.78, "failures": [], "structure_from_the_learned_potential": {"cubic_cell_side_angstrom": 10.684, "positions_angstrom": {"Hf": [[5.4, 7.613, 4.701], [7.742, 5.743, 6.361], [5.004, 10.164, 1.218], [2.669, 0.344, 7.384], [1.018, 2.928, 1.571], [8.388, 4.035, 1.266], [4.34, 2.831, 1.489], [1.372, 8.598, 2.561], [2.726, 5.796, 3.833], [8.293, 2.203, 7.33], [1.009, 3.55, 5.867], [0.497, 3.157, 8.83], [5.261, 0.995, 5.353]], "Nb": [[4.896, 2.11, 9.048], [4.562, 4.673, 6.5], [6.808, 3.664, 4.117], [9.475, 1.044, 0.123], [5.91, 5.63, 9.516], [7.998, 0.928, 2.679], [10.394, 0.224, 5.144], [2.044, 10.627, 10.521], [2.645, 5.678, 0.343]], "O": [[4.635, 3.619, 10.313], [1.925, 6.736, 1.769], [0.948, 10.344, 3.693], [9.964, 7.784, 9.241], [9.565, 8.83, 5.873], [6.034, 5.437, 5.04], [9.485, 10.267, 9.614], [4.292, 6.799, 3.272], [6.267, 9.26, 0.115], [0.737, 5.222, 4.709], [9.573, 6.182, 7.042], [10.065, 4.825, 9.529], [2.616, 1.397, 1.353], [0.992, 10.209, 6.381], [7.13, 4.692, 10.538], [9.287, 2.223, 9.19], [10.032, 3.341, 7.102], [1.716, 2.468, 3.477], [8.034, 9.134, 8.067], [7.929, 2.049, 0.803], [3.218, 9.715, 2.63], [3.131, 0.667, 5.277], [5.669, 3.745, 2.57], [10.309, 4.317, 1.497], [6.462, 10.639, 2.501], [4.62, 1.035, 7.325], [4.319, 5.957, 8.169], [1.79, 4.028, 10.442], [8.808, 6.316, 4.652], [8.327, 2.959, 3.048], [4.419, 1.432, 3.177], [6.931, 8.016, 3.387], [4.135, 3.459, 7.797], [6.48, 4.911, 7.733], [4.392, 6.18, 0.116], [0.966, 7.591, 7.132], [1.782, 7.564, 4.313], [8.607, 10.313, 1.204], [6.853, 7.126, 9.403], [1.326, 10.097, 8.844], [6.828, 7.562, 6.21], [7.69, 5.32, 2.655], [1.277, 4.844, 7.61], [3.452, 9.502, 0.014], [3.137, 1.146, 9.288], [9.383, 0.471, 6.921], [6.766, 1.725, 4.131], [7.911, 3.716, 5.804], [3.543, 9.154, 7.5], [3.799, 6.634, 5.825], [0.836, 9.695, 0.937], [1.89, 6.67, 9.518], [10.176, 7.889, 3.208], [5.604, 9.617, 5.186], [0.677, 1.719, 10.418], [10.569, 2.0, 5.016], [5.125, 1.255, 0.31], [1.63, 2.186, 7.343], [7.006, 0.804, 6.434], [8.558, 7.361, 0.98], [5.358, 3.111, 5.491], [3.037, 4.286, 5.327], [8.727, 10.595, 4.17], [2.868, 4.327, 2.031], [10.194, 1.525, 1.908], [6.675, 2.213, 8.632]], "Ta": [[0.097, 6.201, 8.563], [8.4, 7.088, 2.822], [2.64, 0.795, 3.438]], "Zr": [[8.074, 8.728, 10.226], [2.974, 7.373, 7.607], [10.63, 7.073, 5.232], [7.586, 9.543, 6.218], [10.264, 9.378, 7.872]]}}, "structure_relaxed_by_dft": {"cubic_cell_side_angstrom": 10.657, "positions_angstrom": {"Hf": [[5.367, 7.596, 4.695], [7.716, 5.732, 6.362], [4.991, 10.115, 1.226], [2.661, 0.337, 7.36], [1.019, 2.939, 1.583], [8.401, 4.038, 1.259], [4.339, 2.821, 1.474], [1.364, 8.585, 2.556], [2.71, 5.793, 3.824], [8.279, 2.202, 7.299], [0.991, 3.518, 5.804], [0.522, 3.136, 8.794], [5.254, 1.0, 5.326]], "Nb": [[4.888, 2.092, 9.017], [4.542, 4.652, 6.473], [6.803, 3.671, 4.092], [9.456, 1.042, 0.12], [5.896, 5.594, 9.491], [7.996, 0.93, 2.674], [10.356, 0.195, 5.137], [2.035, 10.618, 10.503], [2.649, 5.66, 0.354]], "O": [[4.632, 3.626, 10.279], [1.922, 6.739, 1.763], [0.946, 10.341, 3.671], [9.941, 7.75, 9.228], [9.542, 8.818, 5.857], [6.016, 5.434, 5.036], [9.456, 10.231, 9.598], [4.289, 6.764, 3.244], [6.249, 9.222, 0.112], [0.728, 5.214, 4.683], [9.539, 6.167, 7.033], [10.029, 4.785, 9.524], [2.593, 1.406, 1.373], [1.004, 10.158, 6.352], [7.124, 4.675, 10.519], [9.285, 2.2, 9.15], [10.015, 3.337, 7.072], [1.697, 2.483, 3.516], [8.014, 9.113, 8.047], [7.909, 2.047, 0.793], [3.218, 9.694, 2.623], [3.13, 0.657, 5.274], [5.659, 3.742, 2.552], [10.315, 4.351, 1.531], [6.442, 10.636, 2.481], [4.617, 1.026, 7.315], [4.319, 5.944, 8.131], [1.791, 4.001, 10.419], [8.767, 6.317, 4.65], [8.335, 2.96, 3.037], [4.409, 1.455, 3.178], [6.897, 8.003, 3.38], [4.116, 3.446, 7.78], [6.466, 4.865, 7.712], [4.384, 6.182, 0.111], [0.956, 7.572, 7.121], [1.779, 7.569, 4.31], [8.596, 10.286, 1.225], [6.846, 7.091, 9.365], [1.309, 10.088, 8.822], [6.789, 7.546, 6.204], [7.674, 5.297, 2.657], [1.276, 4.825, 7.584], [3.438, 9.482, 10.652], [3.112, 1.163, 9.266], [9.375, 0.474, 6.914], [6.767, 1.73, 4.115], [7.894, 3.715, 5.779], [3.543, 9.135, 7.493], [3.768, 6.609, 5.799], [0.814, 9.689, 0.937], [1.889, 6.631, 9.491], [10.15, 7.882, 3.209], [5.574, 9.605, 5.157], [0.68, 1.72, 10.402], [10.495, 1.978, 4.994], [5.095, 1.24, 0.309], [1.632, 2.177, 7.293], [6.996, 0.815, 6.403], [8.537, 7.317, 0.974], [5.343, 3.108, 5.472], [3.02, 4.267, 5.301], [8.686, 10.545, 4.171], [2.857, 4.321, 2.03], [10.166, 1.532, 1.913], [6.671, 2.199, 8.619]], "Ta": [[0.095, 6.161, 8.554], [8.372, 7.078, 2.82], [2.632, 0.801, 3.441]], "Zr": [[8.053, 8.688, 10.192], [2.96, 7.352, 7.595], [10.6, 7.057, 5.222], [7.557, 9.514, 6.199], [10.247, 9.343, 7.862]]}}, "run_times": ["melt and quench on the learned potential PET-MAD-S 1.6 (with VASP's single points, to correct its pressure), 6 runs (96 to 99 atoms): 4,127 to 12,843 s each on 4 vCPUs (AMD EPYC, Intel Xeon).", "r²SCAN+rVV10 relaxation in VASP, 6 runs (96 to 99 atoms): 256 to 2,530 s each on 16 vCPUs (AMD EPYC, Intel Xeon).", "r²SCAN response to a field in VASP, 4 runs (96 to 99 atoms): 1,507 to 3,408 s each on 16 vCPUs (AMD EPYC, Intel Xeon).", "r²SCAN+rVV10 force constants in VASP, 4 runs (96 to 99 atoms): 522 to 1,183 s each on 16 vCPUs (AMD EPYC, Intel Xeon).", "r²SCAN+rVV10 elastic constants in VASP, 5 runs (96 to 99 atoms): 623 to 1,358 s each on 16 vCPUs (AMD EPYC, Intel Xeon).", "HSE06 levels in VASP, 4 runs (96 to 99 atoms): 148 to 311 s each on 16 vCPUs (AMD EPYC, Intel Xeon).", "r²SCAN optical spectrum in VASP, 4 runs (96 to 99 atoms): 500 to 960 s each on 16 vCPUs (AMD EPYC, Intel Xeon).", "r²SCAN response to a field in VASP (again, by damped steps, as the Born charges had missed their sum rule) (99 atoms): 7,185 s on 16 vCPUs (AMD EPYC).", "r²SCAN+rVV10 elastic constants in VASP, with no result: 769 s on 16 vCPUs (AMD EPYC)."]}